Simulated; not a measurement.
{"formula": "Ti2MoNi9", "space_group": "P4/mmm", "property": "magnetic ground state among collinear orders", "method": {"name": "r²SCAN", "program": "dft", "known_error": "On metals with no moment on V to Ni or in an f shell in our tests, it told rightly whether a magnet has a net moment or is an antiferromagnet in 4 of 7, gave moments to 7 of 18 that have no magnetic order, and made weak magnets' moments several times too large. Its competing phases and elements may have used any of our builds. Put on one zero, their energies agreed within 0.13 meV per atom in nine of ten, but about one magnetic run in fifty ended in another state."}, "notes": ["The moments are spins alone, and a site's is that within a sphere whose radius is about 0.4 of its atom's shortest bond.", "A label such as Ni1 counts that element's sites, in the structure's order.", "The polarisation is averaged over about 0.1 eV.", "Moments that are too large can reverse the polarisation's sign, as they do in iron.", "In our tests r²SCAN made most magnetic metals' net moments too large, a few by over half. A weak moment can be several times too large, and even a large one may not be real."], "caution": "Some of these results are doubtful; see the notes after them.", "structure": {"cell": {"a": 3.583, "c": 10.775}, "sites": [["Ti", "2g", 0, 0, 0.335], ["Mo", "1a", 0, 0, 0], ["Ni", "1c", 0.5, 0.5, 0], ["Ni", "2e", 0, 0.5, 0.5], ["Ni", "2h", 0.5, 0.5, 0.3344], ["Ni", "4i", 0, 0.5, 0.1687]], "relaxed_in": "r²SCAN", "starting_structure": "a calculated one from the Alexandria database"}, "values": {"magnetic_order": "ferromagnetic", "kind_of_order_is_decided_in_this_method": false, "net_moment_μB_per_formula_unit": 2.1, "magnetisation_T": 0.18, "site_moments_μB": {"Ti": 0.05, "Mo": 0.85, "Ni1": 0.25, "Ni3": 0.03, "Ni4": 0.18}, "spin_polarisation_at_fermi_level_percent": 75, "list_of_orders": [{"order": "parallel spins", "energy_meV_per_magnetic_atom": 0}, {"order": "spins opposed in none of the Mo–Mo pairs at 3.58 Å and all at 10.77 Å", "energy_meV_per_magnetic_atom": 1.1}, {"order": "spins opposed in 1/4 of the Mo–Mo pairs at 3.58 Å and none at 10.77 Å (0.6 μB on Mo)", "energy_meV_per_magnetic_atom": 46}, {"order": "spins opposed in all of the Mo–Mo pairs at 3.58 Å and none at 10.77 Å", "energy_meV_per_magnetic_atom": 49}]}, "ground_state": {"method": "r²SCAN", "program": "dft", "energy_above_hull_meV_per_atom": 91}, "notes_on_the_results": {"notes": ["By their coarse meshes of k-points, the list's energies can be several meV off.", "The magnetic order is undecided, since the lowest states are too close to rank with confidence. One of them has opposed spins and no net moment, and the values are for another.", "This is the lowest state found from nine collinear starts. The list's distances and energies, per Mo, are from rougher runs with fewer k-points, on the structure relaxed from parallel spins. With the full k-points, and relaxed only where that promised a gain, the best other state lies 2.2 meV per Mo higher. The list leaves out further states, from +51 up."]}}